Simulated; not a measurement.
{"formula": "RbCo2ScCl8", "space_group": "C2/m", "property": "effective masses", "method": {"name": "r²SCAN+U+rVV10 without spin–orbit coupling or phonons, as the bare bands' conductivity masses, averaged over each edge's carriers at 300 K", "program": "The DFT code and BoltzTraP2 26.3.1"}, "notes": ["A carrier's mass is the harmonic mean over directions.", "The distance to the next band is the least at one k-point, among the states within 0.1 eV of the edge.", "The moments are held in their order, which a real crystal may have lost at 300 K. Another order, even of nearly the same energy, can halve or double a heavy mass.", "Values are capped at 50 mₑ. A heavier mass is only rough, and the interpolation's noise can make it far too light.", "These masses can depend strongly on the U, and with the same U two codes differed by a quarter in one of our tests. Real carriers in such a crystal may hop as small polarons, which are left out.", "Coordinates of k are in the reciprocal axes of the conventional cell.", "The remaining notes are on the crystal's structure and ground state.", "In our tests on five chlorides and bromides, the gap in r²SCAN with a U was up to 1.5 eV too narrow.", "r²SCAN+U+rVV10 can choose the wrong magnetic order, or give one to a crystal that really has none."], "caution": "Some of these results are doubtful; see the notes after them.", "structure": {"cell": {"a": 10.15, "b": 7.045, "c": 9.146, "beta": 99.4}, "sites": [["Rb", "2a", 0, 0, 0], ["Co", "4i", 0.3909, 0, 0.7117], ["Sc", "2c", 0, 0, 0.5], ["Cl", "4i", 0.2419, 0, 0.4934], ["Cl", "4i", 0.3185, 0, 0.9263], ["Cl", "8j", 0.0336, 0.246, 0.6996]], "relaxed_in": "r²SCAN+U+rVV10 (U = 2.3 eV on Co)", "starting_structure": "a calculated one from the Alexandria database"}, "values": {"electron_mass_mₑ": 24, "electron_masses_by_direction_mₑ": {"along b": 12, "at 4° from a": 25, "at 4° from the normal to the ab plane": "over 50"}, "electron_density_of_states_mass_mₑ": 13, "effective_density_of_conduction_states_at_300_K_per_cm3": 1.1e+21, "conduction_bottom_at": "zone-boundary point k = (1, 0, 0)", "distance_to_the_next_conduction_band_of_its_spin_eV": 0.05, "hole_mass_mₑ": 12, "hole_masses_by_direction_mₑ": {"at 20° from the normal to the bc plane": 7.7, "along b": 10, "at 20° from c": 29}, "hole_density_of_states_mass_mₑ": 13, "effective_density_of_valence_states_at_300_K_per_cm3": 1.2e+21, "valence_top_at": "zone-boundary point k = (0, 0, 0.5)", "distance_to_the_next_valence_band_of_its_spin_eV": 0.0}, "ground_state": {"method": "r²SCAN+U+rVV10", "program": "dft", "energy_above_hull_meV_per_atom": 81, "magnetic_order": "antiferromagnetic"}, "notes_on_the_results": {"notes": ["Electrons, whose edge lies at the zone-boundary point k = (1, 0, 0): 12.3 mₑ along b, 25.4 at 4° from a and 170 at 4° from the normal to the ab plane, with a harmonic mean of 23.7. Their density-of-states mass, with all bands and valleys, is 12.6 mₑ. At the edge's own wavevector, the next band of its spin lies 0.25 eV higher. Among the states within 0.1 eV of the edge, that vertical distance falls to about 0.05 eV."], "on_the_method": {"known_error": "We have no test on magnets or on bands as narrow as its electrons' and holes', whose masses depend strongly on the functional and the U, and whose real carriers often hop as small polarons."}}, "run_times": {"this_property": ["r²SCAN+U+rVV10 single point with band energies, 5 runs (12 atoms, 120 k-points, spin-polarised): from 17 s (bands at 1 k-point) to 3.4 min (bands at 297 k-points) on 16 vCPUs (Intel Xeon), summing to 7.7 min.", "BoltzTraP2, band interpolation and Boltzmann transport (12 atoms, 16 bands, 312 irreducible k-points): 7 s on 4 vCPUs (AMD EPYC).", "Together these used 2.1 vCPU-hours."]}}